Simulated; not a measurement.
{"property": "XPS core-level shifts at a defect", "host": "silicon", "formula": "Si", "space_group": "Fd-3m", "defect": "Au on a site of Si next to Ga on a site of Si", "symbol": "Au_Si–Ga_Si(-2)", "charge": -2, "series": ["Core-level shifts of Au in silicon", "Core-level shifts of Ga in silicon", "Core-level shifts of the host's atoms around a guest on a site of Si next to Ga on a site of Si in silicon"], "method": "Every value is calculated by DFT, and not measured, in the plane-wave PAW program VASP 6.6.1. The cell has 216 sites, on a lattice from r²SCAN in our DFT code, with one mean-value k-point, a cutoff of 410 eV, a finer grid for the density than usual and the PAW files Au, Ga_d_GW and Si_GW. The start is the lowest state of this charge in an earlier search of many sites, shapes and spins, in r²SCAN and HSE06. Its relaxation is in the meta-GGA r²SCAN, as a closed shell. That state's bonds, charges and core levels are used to choose at most three atoms, within 5.5 Å of the defect. On that structure, r²SCAN, the screened hybrid HSE06 and the GGA PBEsol give each one's binding energy as the difference of two total energies (ΔSCF), without and with a whole core hole. Its electron leaves the cell, the valence electrons relax, and the atoms and the other core electrons are held. The hole has no spin, and there is no spin–orbit coupling. Such an energy holds a constant of the PAW file, so only its shift is given, from a reference in the same supercell. Our own code aligns each cell with the perfect one by its far atoms' core levels, and takes out the potential of a charged defect's images, as Kumagai and Oba's point charges (Phys. Rev. B 89, 195205) in the crystal's calculated static permittivity. The warm-ups start from neutral atoms' density, which in a charged cell draws a harmless warning from VASP's mixer (BRMIX).", "definitions": "A positive shift is to a higher binding energy. It's that between two peaks of one sample, with one Fermi level, in the limit of few defects. A defect that moves the Fermi level also moves all the peaks together, which isn't counted. A charged defect's own potential is counted, with no screening by free carriers or by a nearby defect of the other sign. The initial-state part is from the Kohn–Sham core level in the ground state, and the screening part is the rest, which is negative where the electrons screen the hole better than at the reference. The final state is the one that an SCF with a closed shell reached, and there are no satellites, widths or intensities. Few atoms lie beside a dilute defect, so a shift doesn't show that its peak could be seen. A small v is a vacancy.", "lab_check": "This method missed its lab check, whose mark was a mean miss of 25%. On 36 shifts of a host's atom with one or two known bonds changed, r²SCAN's mean miss was 0.63 eV, or 56% of the measured shifts' mean size (59% in HSE06 and 52% in PBEsol). Of the 34 that were measured at 0.3 eV or more, it gave 33 the right sign and 1 almost no shift, but it gave the smaller shift of Si–H in silicon the wrong sign. All are lines of O, C, Si, Ge or As, so no metal's line was checked, and none was measured at a lone defect in a bulk crystal. They are of the same bond at a surface, at an interface or in a film, where its strain, screening and charge differ. Our shift was too large in 13 of the 14 where our defect was charged (mostly O–H), and too small in 15 of the 22 where it was neutral. On 6 shifts between two forms of a guest, mostly in heavily doped or implanted samples, r²SCAN's mean miss was 2.55 eV (89%), with every sign right. Most of that miss is from two shifts in SiO₂ between forms of opposite charge, which it made about 2.5 times too large.", "known_error": "In our tests in r²SCAN, a cell about twice as large moved 35 shifts at 16 charged defects by a mean 0.02 eV (1.5% of their mean size) and at most 0.08, and 12 shifts at 6 neutral ones by a mean 0.04 eV (6%) and at most 0.15, at a deep defect in silicon. A cutoff of 600 eV with harder PAW files for the light elements moved 20 shifts by a mean 0.01 eV (0.7%). Like atoms' core levels in the perfect cells differ by up to 0.04 eV, and mostly by under 0.01, so a shift of under 0.1 eV means little. Searching 61 defects again, with three times the random moves, found a lower state at 7 of their 183 stable charges (4%).", "notes": ["Of the reference Au_Si(-1): In the search for starts, another spin was too close to this closed shell to tell which is lower.", "With one k-point, atoms that should be alike beside a deep defect in silicon can differ in their places and shifts, and the most shifted of them is the one given. ", "Au's PAW file holds its 5s and 5p shells frozen. It wasn't tested, but in our tests on gas molecules such files made W's and Pt's 4f shifts 31 and 4% larger than all-electron ΔSCF's in PySCF.", "In our tests on a few gas molecules, the frozen core of this PAW file for Si made Si 2p shifts about 10% larger than all-electron ΔSCF's in PySCF with bonds to F or Cl, and about 20% with bonds to O."], "lines": [{"line": "Au 4f", "atom": "Au1", "which": "the defect's own Au", "neighbours_in_r²SCAN": "3 Si at 2.36 Å and 1 Ga at 2.61 Å", "against": "the line of Au_Si(-1) in the same crystal", "note": "With the hole in the reference the far atoms feel only part of the charge that they do of a hole in the perfect crystal (68% in r²SCAN and 57% in PBEsol). So some charge may have fallen towards that hole, or another final state may lie close by, and this shift is less sure.", "shift_eV": {"r²SCAN": -0.66, "HSE06": -0.74, "PBEsol": -0.58}, "agreement_between_methods": "The three methods agree on the sign. They span 0.16 eV, or 24% of their mean size.", "parts_in_r²SCAN_eV": {"initial_state": -0.77, "screening": 0.11}, "alignment_and_images_included_in_r²SCAN_eV": -0.21, "reference_sites_in_r²SCAN": [{"neighbours": "4 Si at 2.38 to 2.39 Å"}]}, {"line": "Ga 2p", "atom": "Ga2", "which": "the defect's own Ga", "neighbours_in_r²SCAN": "3 Si at 2.38 to 2.39 Å and 1 Au at 2.61 Å", "against": "the line of Ga_Si(-1) in the same crystal", "note": "With the hole the lowest empty level lies only 0.19 eV in r²SCAN and 0.13 eV in PBEsol above the highest filled one, at this k-point. So some charge may have fallen towards that hole, or another final state may lie close by, and this shift is less sure.", "shift_eV": {"r²SCAN": 0.27, "HSE06": 0.35, "PBEsol": 0.19}, "agreement_between_methods": "The three methods agree on the sign. They span 0.16 eV, or 59% of their mean size.", "parts_in_r²SCAN_eV": {"initial_state": 0.21, "screening": 0.06}, "alignment_and_images_included_in_r²SCAN_eV": -0.2, "reference_sites_in_r²SCAN": [{"neighbours": "4 Si at 2.38 Å"}]}, {"line": "Si 2p", "atom": "Si5", "which": "the Si whose bonds the defect changes most, or one of several such, which is on or near a site of its own, 2.4 Å from the nearest part of the defect", "neighbours_in_r²SCAN": "3 Si at 2.32 to 2.36 Å and 1 Au at 2.36 Å", "against": "the line of Si in the perfect crystal", "shift_eV": {"r²SCAN": -1.18, "HSE06": -1.22, "PBEsol": -1.08}, "agreement_between_methods": "The three methods agree on the sign. They span 0.14 eV, or 12% of their mean size.", "parts_in_r²SCAN_eV": {"initial_state": -1.11, "screening": -0.07}, "alignment_and_images_included_in_r²SCAN_eV": -0.41, "reference_sites_in_r²SCAN": [{"neighbours": "4 Si at 2.36 Å"}]}], "structure_in_r²SCAN": {"shape": "One Au lies on a 4-fold site of Si, with 3 Si at 2.36 Å and 1 Ga at 2.61 Å. One Ga lies on a 4-fold site of Si, with 3 Si at 2.38 to 2.39 Å and 1 Au at 2.61 Å. Those two atoms are 2.61 Å apart.", "largest_force_eV_per_Å": 0.03, "triplet_above_the_closed_shell_at_this_structure_and_k_point_eV": 0.44, "nearest_and_most_shifted_atoms": {"columns": "atom, x, y and z (Å from the defect's middle), and initial-state shift (eV; Au 4f, Ga 2p and Si 2p) from its own site in the perfect crystal, or for one of the defect's own atoms from its reference", "rows": ["Au1 -0.758 0.742 0.756 -0.77", "Ga2 0.758 -0.742 -0.756 +0.21", "Si3 -1.964 1.935 -0.880 -1.07", "Si4 0.881 1.934 1.963 -1.07", "Si5 -1.976 -0.867 1.977 -1.11", "Si6 2.109 0.680 -2.107 -0.81", "Si7 2.094 -2.099 0.693 -0.76", "Si8 -0.692 -2.098 -2.092 -0.76", "Si9 -3.295 3.278 0.553 -0.49", "Si10 -0.552 3.276 3.295 -0.49", "Si11 -3.311 0.541 3.312 -0.54", "Si12 3.451 -0.722 -3.450 -0.39", "Si13 3.443 -3.453 -0.709 -0.35", "Si14 0.710 -3.452 -3.441 -0.35", "Si15 3.494 1.997 -0.750 -0.55", "Si16 0.751 1.997 -3.492 -0.55", "Si17 -0.637 3.348 -2.155 -0.70", "Si18 2.156 3.348 0.638 -0.70"]}, "references": {"Au_Si(-1)": "One Au lies on a 4-fold site of Si, with 4 Si at 2.38 to 2.39 Å.", "Ga_Si(-1)": "One Ga lies on a 4-fold site of Si, with 4 Si at 2.38 Å."}, "primitive_cell_Å": ["0.0000 2.7221 -2.7221", "-2.7221 -2.7221 0.0000", "0.0000 2.7221 2.7221"], "supercell_matrix": [[-3, -6, -3], [-3, 0, 3], [-3, 0, -3]], "nearest_image_Å": 16.3}, "run_times": ["r²SCAN relaxation in VASP, with core levels and a triplet's single point, 3 runs (216 atoms): 1,546 to 1,774 s each on 16 vCPUs (AMD EPYC, Intel Xeon).", "r²SCAN relaxation of the perfect cell in VASP, with core levels (216 atoms): 643 s on 16 vCPUs (AMD EPYC).", "r²SCAN single point in VASP, and its Bader charges in critic2 (216 atoms): 1,472 s on 16 vCPUs (AMD EPYC).", "r²SCAN single points without a core hole and with each, in VASP, from a semilocal warm-up, 4 runs (216 atoms): 589 to 3,378 s each on 16 vCPUs (AMD EPYC, Intel Xeon).", "HSE06 single point without a core hole, in VASP, from a semilocal warm-up, 4 runs (216 atoms): 1,106 to 1,742 s each on 16 vCPUs (AMD EPYC, Intel Xeon).", "HSE06 single point with a core hole, in VASP, from a semilocal warm-up, 6 runs (216 atoms): 1,392 to 2,173 s each on 16 vCPUs (AMD EPYC, Intel Xeon).", "PBEsol single points without a core hole and with each, in VASP, from a semilocal warm-up, 4 runs (216 atoms): 281 to 1,475 s each on 16 vCPUs (AMD EPYC, Intel Xeon).", "PBEsol single point without a core hole, in VASP, from a semilocal warm-up (216 atoms): 143 s on 16 vCPUs (Intel Xeon)."]}